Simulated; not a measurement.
{"formula": "RbZnNpTe3", "space_group": "Cmcm", "property": "refractive index and optical absorption", "method": {"name": "r²SCAN+rVV10 by independent particles, moved to HSE06's gap, without excitons, local fields, phonons or spin–orbit coupling", "program": "dft", "known_error": "In our test on PbTe, whose gap spin–orbit coupling nearly closes, this method falsely made it a solar cell of 28% efficiency."}, "notes": ["In a magnet one shift for all transitions is crude, and those within an ion's own shell, which colour many such crystals, are missing. With Np, spin–orbit coupling could lower the edge by anything from almost nothing to about 1.2 eV, and no value from this spectrum is corrected for that. If p, d or f levels of Np and Te form a band edge, spin–orbit coupling mixes them, which can brighten a weak or forbidden transition, though not one that parity forbids, and can shrink the spread between polarisations. r²SCAN+rVV10 misplaces the f levels of Np, so the transitions from or to them are unreliable.", "Spin–orbit coupling, which is left out, splits a partly filled f shell, and may change the gap and this spectrum markedly.", "The onsets share the error of HSE06's gap. We have no test on such magnets, and in our tests on four magnetic dioxides of actinides HSE06 missed the measured gap by 0.3 eV on average.", "The remaining notes are on the crystal's structure and ground state.", "A partly filled 5f shell has several states in r²SCAN, and a calculation can end in one that is up to 0.1 eV per atom above the lowest, with another gap and another ranking of the magnetic orders.", "The ground state's moments on neptunium are the spins alone, without the orbital moments that spin–orbit coupling brings. The real moments on neptunium, and their order, may be quite different, or they may vanish.", "The ground state's two gaps alone don't show whether spin–orbit coupling has inverted the bands.", "With moments on an open 5f shell, the gap in r²SCAN+rVV10 was typically one to two thirds of HSE06's in our tests, both without spin–orbit coupling, which may narrow them.", "With spin–orbit coupling a gap in r²SCAN+rVV10 is usually too narrow, unless the bands are inverted, so it needn't be nearer the real one than the gap without.", "r²SCAN+rVV10 can choose the wrong magnetic order, or give one to a crystal that really has none."], "caution": "Some of these results are doubtful; see the notes after them.", "structure": {"cell": {"a": 4.466, "b": 15.872, "c": 11.874}, "sites": [["Rb", "4c", 0, 0.2539, 0.25], ["Zn", "4c", 0, 0.5397, 0.25], ["Np", "4a", 0, 0, 0], ["Te", "4c", 0, 0.9357, 0.25], ["Te", "8f", 0, 0.3687, 0.5649]], "relaxed_in": "r²SCAN+rVV10", "starting_structure": "a calculated one from the Alexandria database"}, "values": {"refractive_index_at_long_wavelengths": 2.58, "electronic_permittivity": 6.68, "refractive_index_at_589_nm": 2.61, "refractive_index_at_589_nm_by_polarisation": {"along a": 2.43, "along b": 2.61, "along c": 2.96}, "birefringence_at_long_wavelengths": 0.332, "birefringence_at_589_nm": 0.528, "abbe_number": null, "onset_of_direct_absorption_at_1_per_μm_eV": 1.63, "onset_above_band_gap_eV": 0.17, "onset_of_direct_absorption_at_10_per_μm_eV": 2.53, "direct_absorption_at_589_nm_per_μm": 8.0, "efficiency_of_an_ideal_solar_cell_0.5_μm_thick_by_direct_absorption_percent": 26.5}, "ground_state": {"method": "r²SCAN+rVV10", "program": "dft", "energy_above_hull_meV_per_atom": 4, "magnetic_order": "ferromagnetic", "kind_of_order_is_decided_in_this_method": false}, "notes_on_the_results": {"notes": ["Spin–orbit coupling takes much of r²SCAN+rVV10's gap, so this spectrum, which lacks it, may be far from the real one.", "Every transition is moved up by 0.70 eV, which makes the least direct gap 1.52 eV, as in HSE06. The band gap in HSE06 is 1.46 eV, and without phonons nothing is absorbed between the two.", "The transition across r²SCAN+rVV10's least direct gap, at Γ, is forbidden or nearly so: its Kane energy 2|p|²/m is under 0.01 eV. The first transition at that point whose mean Kane energy is 1 eV or more lies 0.54 eV higher.", "Some polarisation reaches 1 per μm at 1.61 eV, and at 2.30 eV all of them do, a spread of 0.70 eV. By axis, it is first reached at 1.61 eV along a, 2.30 eV along b and 2.25 eV along c.", "Up to 9 eV, the mean ε₂, smoothed by 0.1 eV, has peaks of 2.1 at 2.0 eV, 9.9 at 5.0 eV and 8.1 at 7.1 eV.", "Light of 589 nm lies above the direct gap, so the index there is the real part of a complex one, which we haven't tested and which can change fast with the wavelength. The mean index doesn't rise from 656 nm to 486, where it is 2.86 and 2.84, so it has no Abbe number.", "Sunlight (AM1.5G) offers 30.6 mA/cm² above the band gap of 1.46 eV, of which a film 500 nm thick on a mirror, with no reflection at its front, absorbs 24.9 by direct transitions. With only the radiative loss of a perfect absorber with that gap, a film's efficiency would be 26.5%.", "The remaining notes are on the crystal's structure and ground state.", "The magnetic order is undecided, since the lowest states are too close to rank with confidence.", "The gap depends on the order: in r²SCAN+rVV10 and on the same k-points, another state, with opposed spins and no net moment, has a gap that is 0.06 eV wider."]}, "run_times": {"this_property": ["HSE06 single point with band energies, 2 runs (12 atoms, 24 k-points, bands at 4 k-points, spin-polarised): 6.5 to 10 min each on 16 vCPUs.", "PBEsol+U single point, 2 runs (12 atoms, 10 k-points, spin-polarised): 8 s to 1.8 min each on 4 vCPUs (AMD EPYC).", "PBEsol+U search for the lowest filling of the orbitals (12 atoms, 10 k-points, spin-polarised, light settings): 81 s on 4 vCPUs (AMD EPYC).", "r²SCAN+rVV10 single point with independent-particle optics, 2 runs (12 atoms, 120 k-points, spin-polarised): 89 s (1 k-point for the optics, 45 empty bands) and 7.0 min (96 empty bands, k·p interpolation between the k-points) on 16 vCPUs.", "Together these used 7.0 vCPU-hours."]}}